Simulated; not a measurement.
{"series": "Capture at the levels of Mg_Si in 4H-SiC", "what_changes": "the charge", "about": "These values are gathered from the members' own records, and the series may have further members that aren't given here. A pair of members is compared in the methods that have both. The methods disagree on it if two put it in opposite orders, each by more than any stated margin, and it's otherwise too close to tell if one is within that margin. Signs are counted likewise. A percentage is null where the mean size is within the margin. Agreement between methods doesn't show that they're right.", "quantities": [{"quantity": "the level above the valence band, in eV", "methods_and_checks": ["DFT, in supercells of 120 to 224 sites, with the screened hybrid HSE06, r²SCAN with 1/ε∞ of exact exchange (DD-r²SCAN), the middle-range hybrid HISS and plain r²SCAN. Each has its own band edges and its own curves, along the line between the two charges' minima. A small v is a vacancy. HSE06's levels passed their lab check, missing 55 measured ones, mostly in Si, Ge and GaN, by 0.13 eV on average (10% of the gap), while HISS's and r²SCAN's failed it. HSE06's differences within a host missed by 0.14 eV, nearly their own mean size, its only three in oxides were about 0.4 eV too shallow, and no gate oxide or silicon nitride was checked."], "members": [{"member": "(+1/0)", "note": "It lies on the quasi-cubic site of Si.", "HSE06": 0.32, "DD-r²SCAN": 0.45, "HISS": 0.52, "r²SCAN": 0.03}, {"member": "(0/-1)", "note": "It lies on the quasi-cubic site of Si. Its own record has further notes.", "HSE06": 0.68, "DD-r²SCAN": 0.83, "HISS": 0.91, "r²SCAN": 0.44}, {"member": "(-1/-2)", "note": "It lies on the quasi-cubic site of Si.", "HSE06": 1.15, "DD-r²SCAN": 1.31, "HISS": 1.42}]}, {"quantity": "the mean of the two charges' relaxation energies, in eV", "methods_and_checks": ["DFT, in supercells of 120 to 224 sites, with the screened hybrid HSE06, r²SCAN with 1/ε∞ of exact exchange (DD-r²SCAN), the middle-range hybrid HISS and plain r²SCAN. Each has its own band edges and its own curves, along the line between the two charges' minima. A small v is a vacancy. These missed their lab check: 20 in HSE06, mostly in GaN, were too large by 0.17 eV on average (53% of their mean), as an offset and not a factor, though changes within a host were good to 28%."], "members": [{"member": "(+1/0)", "note": "It lies on the quasi-cubic site of Si.", "HSE06": 0.31, "DD-r²SCAN": 0.34, "HISS": 0.43, "r²SCAN": 0.21}, {"member": "(0/-1)", "note": "It lies on the quasi-cubic site of Si. Its own record has further notes.", "DD-r²SCAN": 0.33, "HISS": 0.43, "r²SCAN": 0.21}, {"member": "(-1/-2)", "note": "It lies on the quasi-cubic site of Si.", "HSE06": 0.37, "DD-r²SCAN": 0.4, "HISS": 0.48, "r²SCAN": 0.25}]}, {"quantity": "the classical barrier to capturing a hole, in eV, where the level is in the gap and the curves give one under 2.5", "methods_and_checks": ["DFT, in supercells of 120 to 224 sites, with the screened hybrid HSE06, r²SCAN with 1/ε∞ of exact exchange (DD-r²SCAN), the middle-range hybrid HISS and plain r²SCAN. Each has its own band edges and its own curves, along the line between the two charges' minima. A small v is a vacancy. These missed their lab check: half of 16 in HSE06 were 0.12 to 2.3 eV where the measured activation energy is under 0.09, so a high one doesn't show that the real capture is slow."], "members": [{"member": "(+1/0)", "note": "It lies on the quasi-cubic site of Si. DD-r²SCAN's rests on an extended curve.", "HSE06": 0.0, "DD-r²SCAN": 0.02, "HISS": 0.01, "r²SCAN": 0.04}, {"member": "(0/-1)", "note": "It lies on the quasi-cubic site of Si. Its own record has further notes. HSE06's, DD-r²SCAN's, HISS's and r²SCAN's rest on an extended curve."}, {"member": "(-1/-2)", "note": "It lies on the quasi-cubic site of Si. HSE06's, DD-r²SCAN's, HISS's and r²SCAN's rest on an extended curve."}]}]}